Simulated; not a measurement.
{"subject": "Segregation of C to the coincidence interface of Cu(111) with Ta-terminated trigonal Ta2N(0001)", "series": ["Guests at the coincidence interface of Cu(111) with Ta-terminated trigonal Ta2N(0001), in which the guest changes", "C at the interfaces of Cu (fcc), in which the other material or the faces that meet changes"], "method": "Plane-wave PAW r²SCAN, at a cutoff of 510 eV, with no spin–orbit coupling, zero-point energy or entropy. The periodic cell has 145 sites and one guest for every 0.72 nm² of the interface, 9.1 Å from its images. Its size is fixed, and its second interface, whose atoms are held, is 14.7 Å away across the Cu. The learned potential PET-MAD proposed forms at the interface from 68 starts. r²SCAN relaxed 7 of those forms, mostly the likeliest to be lowest. The perfect crystal, in a cell of 108 sites, was searched likewise. The starts had the guest both on sites and in holes, and an atom that it replaces goes to the perfect crystal. A guest beside a vacancy wasn't tried, and a large one may lie lower there. Nor was it tried on the sites of the Ta2N or inside that, where it may lie lower. Relaxations ran to 0.015 eV/Å, looser than the program's default, on 6 k-points with a Gaussian smearing of 0.25 eV. Each energy is a single point on 34 k-points, at a smearing of 0.15 eV, with a search for lower electronic states, extrapolated to no smearing. In those the program solves a few k-points and interpolates to the rest, which isn't its default, and the search's trials take a coarser mesh. The other cells' meshes are about as dense. The other methods are such single points on r²SCAN's lowest structures, scaled to their own volume of Cu: PBEsol (480 eV, lengths × 0.9964) and RPBE (480 eV, lengths × 1.0269). Neighbours are an element's atoms up to 1.25 times as far as its nearest. A segregation energy is a form's energy less that of the guest's lowest form in the perfect crystal, so a negative one means that the interface binds it. Whether the guest would dissolve or precipitate isn't tested.", "known_errors": "In our tests on 6 cases at interfaces, twice the area moved the lowest segregation energy by 0.04 eV on average (8% of the mean size, and at most 0.11 eV), and the change in the work of separation by 0.07 eV on average (8% of the mean size, and at most 0.18 eV). Harder searches on other potentials found a form over 0.05 eV lower, in the bulk or at the interface, in none of 20 random cases, and on the faces in 4 of 20. None of those tests had a compound wire or SiO2. ", "lab_check": "Too few measurements could be compared to pass or fail our segregation energies at interfaces. Against the only one, a loosely measured enthalpy at Al's interface with Al₂O₃, r²SCAN bound the guest too weakly, by 57% of the measured size.", "clean_interface": {"method": "r²SCAN", "surface_cells_of_wire_and_partner": [13, 9], "angle_between_their_shortest_lattice_vectors_deg": 13.9, "wire_strain_percent": 0, "partner_principal_strains_percent": [-1.2, -1.2], "wire_thickness_A": 14.7, "partner_thickness_A": 9.8, "wire_atoms_in_a_full_layer": 13, "wire_atoms_added_at_the_interface": 0, "wires_outer_layers": [{"atoms": 13, "spacing_from_the_partners_first_layer_A": 2.23}], "pairs_across_the_interface": {"Cu-N": {"shortest_A": 3.5}, "Cu-Ta": {"shortest_A": 2.48, "within_3.62_A": {"pairs_per_nm2": 51.4, "mean_A": 2.85}}}, "work_of_separation_J_m2": 3.96, "work_of_parting_one_layer_within_the_wire_J_m2": 2.92, "found_by": "learned potentials' searches over translations and the number of the wire's atoms, with the lowest forms relaxed in r²SCAN. The orientation and termination were chosen, and the interface was kept sharp."}, "in_the_perfect_crystal": [{"form": "interstitial", "r²SCAN": {"nearest_site_of_the_clean_cell_A": 1.79, "guest_to_neighbours_A": {"Cu": [1.9, 1.9, 1.91, 1.91, 1.91, 1.91]}, "guest_Voronoi_volume_A3": 6.9, "largest_move_of_the_host_A": 0.12, "guest_Bader_charge_e": -1.01}}, {"form": "off its site, with one Cu site left empty 1.6 Å away", "r²SCAN": {"site_without_the_guest": {"neighbours": "12 Cu at a mean 2.53 Å", "Voronoi_volume_A3": 11.4}, "guest_off_that_site_A": 1.55, "guest_to_neighbours_A": {"Cu": [1.89, 1.89, 1.89, 1.89, 2.05]}, "guest_Voronoi_volume_A3": 9.7, "largest_move_of_the_host_A": 0.09, "guest_Bader_charge_e": -0.89, "above_the_lowest_eV": 1.0}}], "at_the_interface": [{"form": "interstitial, 0.2 Å from the plane", "such_places_per_nm2": 4.17, "r²SCAN": {"nearest_site_of_the_clean_cell_A": 1.25, "guest_to_neighbours_A": {"Cu": [1.93, 1.99, 1.99], "Ta": [2.12, 2.15, 2.17], "N": [2.65]}, "guest_Voronoi_volume_A3": 9.1, "largest_move_of_the_host_A": 0.74, "guest_Bader_charge_e": -1.44, "segregation_energy_eV": -2.02}}, {"form": "interstitial, on the plane", "such_places_per_nm2": 4.17, "r²SCAN": {"nearest_site_of_the_clean_cell_A": 1.32, "guest_to_neighbours_A": {"Cu": [1.94, 1.98, 1.99], "Ta": [2.12, 2.17, 2.17]}, "guest_Voronoi_volume_A3": 9.3, "largest_move_of_the_host_A": 0.69, "guest_Bader_charge_e": -1.55, "segregation_energy_eV": -1.83}}, {"form": "interstitial, on the plane", "such_places_per_nm2": 4.17, "r²SCAN": {"nearest_site_of_the_clean_cell_A": 1.58, "guest_to_neighbours_A": {"Cu": [1.89, 1.91, 2.0], "Ta": [2.09, 2.1, 2.18]}, "guest_Voronoi_volume_A3": 8.3, "largest_move_of_the_host_A": 0.31, "guest_Bader_charge_e": -1.52, "segregation_energy_eV": -1.78}}, {"form": "interstitial, on the plane", "such_places_per_nm2": 4.17, "r²SCAN": {"nearest_site_of_the_clean_cell_A": 1.6, "guest_to_neighbours_A": {"Cu": [1.89, 1.9, 1.98], "Ta": [2.1, 2.11, 2.2]}, "guest_Voronoi_volume_A3": 8.4, "largest_move_of_the_host_A": 0.28, "guest_Bader_charge_e": -1.61, "segregation_energy_eV": -1.75}}, {"form": "interstitial, on the plane", "such_places_per_nm2": 4.17, "r²SCAN": {"nearest_site_of_the_clean_cell_A": 1.11, "guest_to_neighbours_A": {"Cu": [1.87, 1.93, 2.0], "Ta": [2.06, 2.13, 2.19]}, "guest_Voronoi_volume_A3": 8.3, "largest_move_of_the_host_A": 0.95, "guest_Bader_charge_e": -1.51, "segregation_energy_eV": -1.44}}, {"form": "in place of Cu, 0.2 Å from the plane", "such_places_per_nm2": 4.17, "r²SCAN": {"site_without_the_guest": {"neighbours": "9 Cu at a mean 2.57 Å and 2 Ta at a mean 2.71 Å", "Voronoi_volume_A3": 12.6}, "guest_off_that_site_A": 1.14, "guest_to_neighbours_A": {"Cu": [1.95, 2.0], "Ta": [2.06, 2.18, 2.2]}, "guest_Voronoi_volume_A3": 10.9, "largest_move_of_the_host_A": 0.45, "guest_Bader_charge_e": -1.4, "segregation_energy_eV": -1.41}}], "lowest_form": {"segregation_energy_eV": {"r²SCAN": -2.02, "PBEsol": -1.9, "RPBE": -1.94}, "agreement": "The methods agree on the sign. In r²SCAN, PBEsol and RPBE the interface binds the guest. They span 0.12 eV, or 6% of the largest."}, "cohesion": {"method": "The cell is parted between its two materials by 13 Å of vacuum, with a dipole correction, and relaxed. The change in the work of separation is the guest's energy on the faces less that in its lowest form at the interface (Rice and Wang's measure), so a positive one strengthens it and a negative one embrittles it. This is ideal brittle parting, with no plasticity, and it matters only as far as the guest gathers there. r²SCAN relaxed 3 of the potential's forms on the faces. The two materials stay joined at the cell's second interface.", "lab_check": "This sort missed its lab check, of the sign of a guest's effect on adhesion. With the guest in the lowest form that counted on either face, r²SCAN (in some cases r²SCAN+rVV10) had the right sign in 12 of 13 cases where it lowers a measured adhesion, and in 6 of 11 where it raises one (3 of 11 before we found values on oxides' faces unsound, and stopped counting them). With the guest kept on the wire's face those were 9 of 13 and 9 of 11. Most of the measurements are loose, and a bare face can be far more reactive than a real one.", "doubts": ["Some of these results are doubtful; see the notes after them."], "with_the_guest_on_the_face_of_the_wire": {"form": "added, 0.8 Å beneath the outermost plane of the face of Cu", "r²SCAN": {"guest_to_neighbours_A": {"Cu": [1.87, 1.87, 1.87, 1.98, 1.98, 1.98]}, "guest_Voronoi_volume_A3": 7.2, "largest_move_of_the_host_A": 0.25, "guest_Bader_charge_e": -1.01, "change_in_work_function_eV": 0.04, "segregation_energy_eV": -0.3}, "change_in_work_of_separation_eV_per_guest": {"r²SCAN": 1.72, "PBEsol": 1.61, "RPBE": 1.72}, "at_this_coverage": {"r²SCAN": {"J_m2": 0.38, "percent_of_the_clean_work": 9.7}}, "agreement": "The methods agree on the sign. In r²SCAN, PBEsol and RPBE it raises the work of this parting, which isn't the easiest. They span 0.11 eV, or 6% of the largest."}, "with_the_guest_on_the_face_of_the_other_material": {"form": "added, 1.2 Å beyond the outermost plane of the face of Ta2N", "r²SCAN": {"guest_to_neighbours_A": {"Ta": [2.05, 2.05, 2.06]}, "largest_move_of_the_host_A": 0.13, "guest_Bader_charge_e": -1.58, "change_in_work_function_eV": 0.08, "segregation_energy_eV": -2.81}, "change_in_work_of_separation_eV_per_guest": {"r²SCAN": -0.8, "PBEsol": -0.72, "RPBE": -0.78}, "at_this_coverage": {"r²SCAN": {"J_m2": -0.18, "percent_of_the_clean_work": -4.5}}, "agreement": "The methods agree on the sign. In r²SCAN, PBEsol and RPBE it lowers the work of separation of the interface. They span 0.08 eV, or 10% of the largest."}, "notes_on_the_results": {"doubts": ["The clean Cu parts more easily within itself, so this isn't where the joint would break, and its own atoms may also gain by staying on the other face."]}}, "structure": {"about": "The lowest form at the interface, relaxed in r²SCAN, in Å, from the guest outwards. The interface is normal to z.", "cell": [[8.849, 2.19, 0.0], [-6.321, 6.569, 0.0], [0.0, 0.0, 24.458]], "atoms": "C 0.00 0.00 0.00; Cu -1.13 0.86 -1.31; Cu -0.03 -1.50 -1.30; Cu 1.47 0.57 -1.22; Ta 0.38 -1.67 1.25; Ta 1.19 1.26 1.28; Ta -1.72 0.51 1.23; N -0.07 0.03 2.65; Cu -2.50 -1.29 -0.99; Cu 0.26 2.91 -0.92; Cu 2.49 -1.70 -0.97; Cu 0.20 1.42 -3.21; Cu -1.19 -0.76 -3.24; Cu 1.40 -0.84 -3.20; Ta 3.35 -0.92 1.33; Ta -2.59 -2.43 1.32; Ta -0.92 3.45 1.34; Cu -2.37 2.89 -0.90; Cu -3.67 0.83 -0.91; Cu -1.32 -3.54 -0.90; N 2.04 -2.14 2.61; Cu 2.68 2.76 -0.89; N 2.87 0.77 2.61; N -0.90 -2.87 2.61; Cu 1.13 -3.73 -0.92; N -3.00 -0.69 2.60; N 0.77 2.96 2.63; Cu 3.88 0.60 -0.92; N -2.16 2.21 2.61; Cu -2.44 1.43 -3.17; Ta 1.63 -0.44 3.90; Ta -1.34 -1.18 3.90; Ta -0.49 1.76 3.91; Cu 2.70 1.39 -3.12; Cu 0.10 -3.02 -3.14; Cu -1.11 3.56 -2.98; Cu -3.69 -0.77 -3.06; Ta -4.68 -0.21 1.32; Cu -2.44 -2.95 -3.01; Ta -3.84 2.73 1.31; Cu 1.43 3.60 -3.01; Cu 3.89 -0.84 -3.00; Cu 2.63 -3.04 -3.04; Ta 0.78 -3.36 3.87; Cu 0.17 -0.09 -5.21; Ta 2.46 2.48 3.88; Ta -3.44 1.02 3.88; Cu 5.10 -1.50 -0.84; Cu -1.10 2.11 -5.18; Cu -2.39 -0.08 -5.20; Cu -1.11 -2.30 -5.17; Cu 1.45 2.12 -5.18; N 4.99 -1.42 2.63; Cu 2.71 -0.09 -5.16; Cu 1.43 -2.30 -5.17; N -5.11 1.50 2.59; Cu -4.94 1.39 -3.03; Ta 3.72 -2.63 3.89; Ta 4.57 0.29 3.89; Ta 0.34 -1.66 6.23; Ta 1.19 1.26 6.24; Ta -1.78 0.53 6.24; Cu -3.65 2.11 -5.17; Cu 3.96 -2.29 -5.08; Cu -4.88 -0.08 -5.15; Ta 3.29 -0.92 6.24; Ta -2.62 -2.38 6.24; Ta -0.93 3.46 6.23; Ta -6.81 1.96 1.31; Cu 5.22 -0.10 -5.10; Cu -1.06 0.62 -7.23; Cu 0.20 -1.58 -7.20; Cu 1.47 0.62 -7.22; N -0.08 0.06 7.50; Cu -2.32 -1.59 -7.20; Cu 0.20 2.81 -7.22; Ta -3.88 2.72 6.23; Ta -4.72 -0.20 6.25; Cu 2.74 -1.58 -7.19; Ta 6.67 -1.90 3.89; N 2.02 -2.14 7.50; N -0.94 -2.86 7.50; Cu -3.59 0.63 -7.22; N 0.76 2.97 7.49; Cu -2.33 2.82 -7.22; N 2.88 0.78 7.53; N -2.20 2.24 7.49; N -3.05 -0.66 7.53; Cu -1.07 -3.78 -7.20; Cu 2.74 2.81 -7.21; Cu 4.01 0.61 -7.18; Cu -6.15 2.08 -5.14; Cu 6.49 -2.29 -5.08; Ta 1.60 -0.45 8.79; Ta -1.34 -1.16 8.79; Ta -0.52 1.76 8.80; Cu 5.26 -1.58 -7.18; N 4.96 -1.40 7.49; Cu -4.86 2.81 -7.22; N -5.16 1.50 7.53; Cu -1.00 -0.87 -9.24; Cu 0.25 1.33 -9.29; Cu 1.50 -0.88 -9.25; Ta 0.74 -3.34 8.79; Ta -6.82 1.99 6.23; Ta 2.39 2.46 8.85; Ta -3.46 1.08 8.85; Cu -2.27 1.33 -9.27; Cu 2.77 1.32 -9.23; Cu 0.23 -3.04 -9.26; Ta 3.71 -2.62 8.80; Cu -3.53 -0.87 -9.22; Ta 4.59 0.26 8.85; Cu -1.02 3.52 -9.31; Cu -2.29 -3.05 -9.27; Cu 1.50 3.53 -9.27; Cu 4.03 -0.88 -9.25; Cu 2.77 -3.05 -9.29; Cu -4.81 1.34 -9.24; Cu -0.97 0.39 11.01; Cu 0.33 -1.65 10.97; Cu 1.48 0.76 11.06; Ta 6.65 -1.90 8.80; Cu 0.30 -0.16 -11.34; Cu 0.42 2.91 10.98; Cu -2.33 -1.86 11.06; Cu 2.75 -1.54 11.01; Cu -2.08 2.56 10.98; Cu -2.19 -0.21 -11.25; Cu 2.74 -0.17 -11.26; Cu -0.92 2.02 -11.38; Cu 1.57 2.09 -11.31; Cu -0.98 -2.33 -11.35; Cu -0.78 -3.79 11.01; Cu 1.54 -2.36 -11.36; Cu -3.41 0.30 11.23; Cu 3.89 0.61 11.23; Cu -3.46 1.98 -11.31; Cu -4.77 -0.16 -11.18; Cu -4.48 2.72 11.06; Cu 5.19 -1.66 10.98; Cu 4.04 -2.39 -11.39; Cu 5.28 -0.17 -11.30; Cu -5.81 0.71 11.23; Cu -6.02 2.09 -11.27; Cu 6.59 -2.29 -11.39"}, "run_times": ["relaxations with the learned potential PET-MAD, which propose the guest's sites, 4 runs (108 to 145 atoms): 87 to 507 s each on 16 vCPUs (AMD EPYC, Intel Xeon).", "r²SCAN relaxation, 3 runs (108 to 109 atoms): 95 to 195 s each on 8 vCPUs (AMD EPYC, Intel Xeon).", "r²SCAN single point, with a search for lower electronic states, in the DFT code, 4 runs (108 to 145 atoms): 33 to 105 s each on one H200.", "PBEsol stresses of the perfect crystal, for its lattice, in the DFT code (1 atoms): 4 s on 16 vCPUs (AMD EPYC).", "PBEsol single point, with a search for lower electronic states, in the DFT code, 2 runs (109 to 145 atoms): 508 to 1,084 s each on 16 vCPUs (AMD EPYC).", "PBEsol single point, with a search for lower electronic states, in the DFT code, 2 runs (108 to 145 atoms): 22 to 41 s each on one H200.", "RPBE stresses of the perfect crystal, for its lattice, in the DFT code (1 atoms): 5 s on 16 vCPUs (AMD EPYC).", "RPBE single point, with a search for lower electronic states, in the DFT code, 2 runs (109 to 145 atoms): 420 to 978 s each on 16 vCPUs (AMD EPYC).", "RPBE single point, with a search for lower electronic states, in the DFT code, 5 runs (108 to 146 atoms): 30 to 59 s each on one H100.", "r²SCAN relaxation, in which at least one calculation stopped for want of memory: 472 s on 8 vCPUs (AMD EPYC).", "r²SCAN relaxation, 2 runs (145 atoms): 14 to 30 s each on one H200.", "r²SCAN relaxation, 14 runs (145 to 146 atoms): 414 to 1,995 s each on 16 vCPUs (AMD EPYC, AMD EPYC 9755, Intel Xeon).", "r²SCAN single point, with a search for lower electronic states, in the DFT code, 7 runs (145 to 146 atoms): 1,225 to 3,822 s each on 16 vCPUs (AMD EPYC, AMD EPYC 9755, Intel Xeon).", "PBEsol single point, with a search for lower electronic states, in the DFT code, 4 runs (146 atoms): 35 to 57 s each on one H100.", "r²SCAN relaxation (145 atoms): 22 s on one H100.", "r²SCAN single point, with a search for lower electronic states, in the DFT code, 3 runs (146 atoms): 94 to 104 s each on one H100.", "RPBE single point, with a search for lower electronic states, in the DFT code (145 atoms): 56 s on one H200."]}